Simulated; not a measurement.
{"formula": "LaCrTe3", "space_group": "Pnma", "property": "relaxed structure and formation energy", "method": {"name": "r²SCAN+rVV10", "program": "dft"}, "notes": ["A learned potential took the relaxation's first steps, and DFT finished it. No distortion of lower symmetry was looked for, except any that an order of spins or orbitals brings, so the crystal may be unstable against one.", "The values with spin–orbit coupling rest on a further run, with no atom moved and the spins started along c. All the others leave it out.", "The hull is built from a list of measured and predicted phases of these elements, in the same method. Most of those were relaxed by a learned potential and then loosely by DFT, which in a few left the potential's cell as it was.", "In our tests the cohesive energies of 22 transition metals missed by 0.4 eV per atom on average, and a compound carries its elements' errors in proportion.", "A label such as Te1 counts that element's sites, in the structure's order.", "Our list of phases has no other structure of this formula, so none was compared.", "Its gap is called direct or indirect in the zone of the magnetic cell, which is twice as large as the crystal's primitive cell and folds its bands.", "Its band edges weren't searched for again with spin–orbit coupling, so its gap with that may be too wide. Its two gaps alone don't show whether spin–orbit coupling has inverted the bands.", "r²SCAN+rVV10 can choose the wrong magnetic order, or give one to a crystal that really has none."], "caution": "Some of these results are doubtful; see the notes after them.", "structure": {"cell": {"a": 8.817, "b": 4.276, "c": 14.819}, "sites": [["La", "4c", 0.1004, 0.25, 0.1713], ["Cr", "4c", 0.338, 0.25, 0.9494], ["Te", "4c", 0.1866, 0.25, 0.7888], ["Te", "4c", 0.345, 0.25, 0.503], ["Te", "4c", 0.4886, 0.25, 0.1086]], "relaxed_in": "r²SCAN+rVV10", "before_relaxation": {"source": "a guess, made by putting other elements into another crystal's structure, and relaxing or resizing it with learned potentials", "space_group": "Pnma", "cell": {"a": 8.871, "b": 4.297, "c": 14.889}, "sites": [["La", "4c", 0.0959, 0.25, 0.171], ["Cr", "4c", 0.3386, 0.25, 0.9497], ["Te", "4c", 0.19, 0.25, 0.7883], ["Te", "4c", 0.3421, 0.25, 0.5046], ["Te", "4c", 0.4878, 0.25, 0.1079]]}}, "values": {"formation_energy_eV_per_atom": -1.178, "energy_above_hull_meV_per_atom": 0, "cohesive_energy_eV_per_atom": 4.28, "band_gap_eV": 0.2, "gap_is_direct": false, "least_direct_gap_eV": 0.22, "density_g_per_cm3": 6.82, "volume_Å3_per_atom": 27.93, "magnetic_order": "antiferromagnetic", "kind_of_order_is_decided_in_this_method": true, "net_moment_μB_per_formula_unit": 0.0, "formation_energy_with_spin_orbit_eV_per_atom": -1.171, "band_gap_with_spin_orbit_eV": 0.14, "dimensions_of_bonding": 3, "is_polar": false, "nearest_neighbours_Å": {"Cr–Te": 2.71, "La–Te": 3.32}, "neighbours": {"La": "9 Te at 3.32 to 3.55 Å", "Cr": "6 Te at 2.71 to 2.79 Å [CrTe₆ octahedron, angles 79 to 101°]", "Te1": "1 Cr at 2.73 Å and 4 La (2 at 3.34 and 2 at 3.37 Å)", "Te2": "2 Cr at 2.79 Å (100° apart) and 3 La (2 at 3.32 and 1 at 3.43 Å)", "Te3": "3 Cr (1 at 2.71 and 2 at 2.77 Å) and 2 La at 3.41 and 3.55 Å"}, "shortest_distances_of_other_pairs_Å": {"Cr–Cr": 3.87, "La–Cr": 3.9}, "lowest_mixture_of_other_formulas": [{"formula": "Cr3Te4", "space_group": "C2/m", "share_of_atoms": 0.467, "formation_energy_eV_per_atom": -0.456, "structure_is_from": "the Materials Project"}, {"formula": "La6Te11", "space_group": "C222", "share_of_atoms": 0.283, "formation_energy_eV_per_atom": -1.717, "structure_is_from": "our own calculations"}, {"formula": "La2Te3", "space_group": "Pnma", "share_of_atoms": 0.25, "formation_energy_eV_per_atom": -1.885, "structure_is_by_analogy": true}], "energy_above_that_mixture_meV_per_atom": -7}, "notes_on_the_results": {"notes": ["Through its 9 Te, La shares faces with 4 La and 1 Cr, edges with 2 La and 4 Cr, and corners with 4 La and 5 Cr. Through its 6 Te, Cr shares a face with 1 La, edges with 4 La and 4 Cr, and corners with 5 La.", "The formation energy is relative to double hcp La, antiferromagnetic bcc Cr and trigonal Te.", "The relaxed crystal is itself among the listed phases, one built by analogy with a form of LaCrSe₃.", "Calculated moments can open a gap as narrow as this crystal's in one that is really a metal, as r²SCAN's do in TaSe₂, though a real gap may also be wider."], "on_the_method": {"known_error": "On compounds with a large volume per atom in our tests, it missed measured formation enthalpies by 0.06 eV per atom and volumes by 1.7% on average. Its competing phases and elements may have used any of our builds. Put on one zero, their energies agreed within 0.13 meV per atom in nine of ten, but about one magnetic run in fifty ended in another state."}}, "run_times": {"relaxation_and_ground_state": ["The learned potential PET-OMat, first guess at the structure, which DFT may not use (20 atoms): 9 s on 4 vCPUs (AMD EPYC).", "r²SCAN+rVV10 single point (20 atoms, 16 k-points, spin-polarised): 26 s on 4 vCPUs (AMD EPYC).", "r²SCAN+rVV10 single point, 18 runs (spin-polarised): from 17 s (20 atoms, 84 k-points, light settings) to 97 s (40 atoms, 96 k-points) on 16 vCPUs (AMD EPYC), summing to 12 min.", "r²SCAN+rVV10 relaxation, 3 runs (spin-polarised): from 20 s (20 atoms, 36 k-points, 5 steps) to 77 s (40 atoms, 16 k-points, 4 steps) on 16 vCPUs (AMD EPYC), summing to 2.6 min.", "r²SCAN+rVV10 single point with band energies, 4 runs (40 atoms, spin-polarised): from 77 s (12 k-points, bands at 16 k-points) to 3.8 min (96 k-points, bands at 52 k-points) on 16 vCPUs (AMD EPYC), summing to 10 min.", "r²SCAN+rVV10+SOC single point with band energies (40 atoms, 12 k-points, bands at 16 k-points): 5.0 min on 16 vCPUs (AMD EPYC).", "Together these used 8.1 vCPU-hours."]}}